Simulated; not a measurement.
{"formula": "MnPdCu2", "space_group": "P4/mmm", "property": "Bader charges", "method": {"name": "r²SCAN, with Bader's analysis of the density", "program": "our DFT code", "known_error": "In our tests on over 100 crystals, our DFT code's and VASP's mean charges of an element differed by 0.01 e in the median, and by about 0.3 e at most, in perchlorates, where our DFT code's match a calculation with all the electrons."}, "notes": ["A Bader charge is not an oxidation state: in a salt it's usually smaller, and in an alloy it also counts how the atoms share the space.", "Our own script averages the atoms' charges, and gives any maximum of the density on a bond between two like atoms of a non-metal or metalloid to those atoms.", "Electrons between the atoms, as in an electride, count as an atom's unless the density has a maximum there.", "The remaining notes are on the crystal's structure and ground state.", "r²SCAN can give a metal moments that are too large, or that the real one lacks, and can choose the wrong order."], "values": {"mean_charges_e": {"Mn": 0.81, "Pd": -0.64, "Cu": -0.08}, "mean_basin_volumes_Å3": {"Mn": 11.1, "Pd": 16.9, "Cu": 12.4}}, "structure": {"cell": {"a": 3.755, "c": 3.75}, "sites": [["Mn", "1a", 0, 0, 0], ["Pd", "1c", 0.5, 0.5, 0], ["Cu", "2e", 0, 0.5, 0.5]], "relaxed_in": "r²SCAN", "starting_structure": "a calculated one from the Open Quantum Materials Database"}, "ground_state": {"method": "r²SCAN", "program": "our DFT code", "energy_above_hull_meV_per_atom": 57, "magnetic_order": "ferromagnetic"}, "run_times": {"this_property": ["Our DFT code, r²SCAN single point with Bader charges (4 atoms, 3,888 k-points, spin-polarised): 94 s on 4 vCPUs (Intel Xeon)."]}}